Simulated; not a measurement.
{"formula": "TaNi5Cu2", "space_group": "I4/mmm", "property": "electric field gradients and quadrupole couplings", "method": {"name": "r²SCAN", "program": "our DFT code", "known_error": "In our tests on 74 crystals, 83 quadrupole couplings of various elements lay typically 10% from the measured ones, and within 25% four times in five, though small ones can be far off."}, "notes": ["The gradients are for atoms at rest. Vzz is the tensor's principal value of largest size. A coupling is the size of eQVzz/h, for the isotope's tabulated quadrupole moment Q (Stone, IAEA, INDC(NDS)-0833, 2021). A site's number counts its element's sites in the structure's order.", "Spin–orbit coupling is left out, which can move the gradients at and beside Ta. In our tests it moved some heavy elements' by next to nothing, and Bi's in Bi₂Se₃ by over half."], "caution": "Some of these results are doubtful; see the notes after them.", "values": {"sites": {"Ta": {"Vzz_1e21_V_per_m2": -1.88, "asymmetry": 0.0, "isotope": "181Ta", "quadrupole_coupling_size_MHz": 144, "highest_NQR_line_MHz": 30.8}, "Ni1": {"Vzz_1e21_V_per_m2": -4.75, "asymmetry": 0.0, "isotope": "61Ni", "quadrupole_coupling_size_MHz": 18.6, "highest_NQR_line_MHz": 9.3}, "Ni2": {"Vzz_1e21_V_per_m2": -2.89, "asymmetry": 0.36, "isotope": "61Ni", "quadrupole_coupling_size_MHz": 11.3, "highest_NQR_line_MHz": 5.77}, "Cu": {"Vzz_1e21_V_per_m2": -0.18, "asymmetry": 0.0, "Vzz_axis": "along c", "isotope": "63Cu", "quadrupole_coupling_size_MHz": 0.952, "highest_NQR_line_MHz": 0.476}}}, "structure": {"cell": {"a": 3.631, "c": 13.91}, "sites": [["Ta", "2a", 0, 0, 0], ["Ni", "2b", 0, 0, 0.5], ["Ni", "8g", 0, 0.5, 0.1272], ["Cu", "4e", 0, 0, 0.2521]], "relaxed_in": "r²SCAN", "starting_structure": "a calculated one from the Alexandria database"}, "ground_state": {"method": "r²SCAN", "program": "our DFT code", "energy_above_hull_meV_per_atom": 22, "magnetic_order": "none"}, "notes_on_the_results": {"notes": ["By Löwdin's projections, Cu's d orbitals hold 9.76 electrons, and dxy + dx²−y² − (dxz + dyz)/2 − dz² is +0.01, with z along the axis of Vzz. These counts move charge from anions to cations, so they compare only between sites with like neighbours, and to about 0.03 electron. A positive imbalance makes Vzz more positive, but uneven p orbitals, which aren't counted, often outweigh it.", "The gradient at Ni1 and Ni2 is less sure than the known error says. In our repeats of gradients over 0.3 × 10²¹ V/m² that passed our other checks, our DFT code's and VASP's sizes differed by over a quarter at 17 of 48 sites of Ni and 12 of 44 of Ir, against 4% of all others.", "At Ta, Ni1 and Ni2, a coarser mesh of k-points may change the gradient by up to a quarter, or by 0.04 × 10²¹ V/m² where it is small."]}, "run_times": {"this_property": ["Our DFT code, r²SCAN single point with electric field gradients (8 atoms, 4,096 k-points): 34 s on 16 vCPUs (AMD EPYC).", "Our DFT code, r²SCAN single point with electric field gradients (8 atoms, 1,944 k-points): 48 s on 4 vCPUs (Intel Xeon).", "Our DFT code, r²SCAN single point (8 atoms, 1,125 k-points): 42 s on 4 vCPUs (Intel Xeon).", "Together these used 15 vCPU-minutes."]}}